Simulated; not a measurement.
{"formula": "Sn2P2S6", "space_group": "Pc", "property": "Seebeck coefficient against doping and temperature", "of": {"carriers": "holes"}, "method": {"name": "Boltzmann equation at a constant relaxation time, on r²SCAN's bands with spin–orbit coupling", "program": "The DFT code and BoltzTraP2 26.3.1", "known_error": "In our only tests with gaps over 1 eV in r²SCAN, on three oxides and TiCoSb, whose gaps reach 2.2 eV, it fell short of all 14 measured coefficients, typically by a third. Our checks add no k-points between the lines that a note describes, so a value can occasionally be off by several times what they show, above all where many bands cross near an edge, as in a supercell."}, "notes": ["Each mass is that of one parabolic band with as many holes and the same conductivity or Seebeck coefficient.", "The values without an axis are for grains of all orientations side by side. In so low a symmetry the axes are the conductivity's principal ones, which are found anew at each doping and temperature.", "While one sign of carrier conducts, the coefficient depends on how the relaxation time changes with energy, and not on its length. The second set of values has scattering in proportion to the density of states, which in doped crystals missed measurements by more, nearly always falling short, and sometimes had the wrong sign.", "The highest power factor is sought among the dopings of 10¹⁷ to 10²¹ per cm³ that give the coefficient the carriers' own sign, and leave the Fermi level within 0.5 eV of the gap.", "Doping only moves the Fermi level in the static crystal's bands, which is crude at 10²¹ per cm³. Phonon drag and polarons are left out, and whether the crystal can be so doped or so heated isn't calculated.", "The remaining notes are on the crystal's structure and ground state.", "The gap in r²SCAN is typically 20 to 30% too narrow, by our tests."], "caution": "The crystal's structure or ground state is in some doubt; see the notes after the results.", "structure": {"cell": {"a": 6.601, "b": 7.577, "c": 11.885, "beta": 123.88}, "sites": [["Sn", "2a", 0, 0.1042, 0], ["Sn", "2a", 0.4599, 0.3623, 0.5175], ["P", "2a", 0.08, 0.3628, 0.6414], ["P", "2a", 0.3289, 0.1435, 0.7708], ["S", "2a", 0.101, 0.0527, 0.2494], ["S", "2a", 0.3121, 0.4507, 0.1524], ["S", "2a", 0.4889, 0.0681, 0.6723], ["S", "2a", 0.5569, 0.2309, 0.9612], ["S", "2a", 0.8575, 0.2513, 0.4562], ["S", "2a", 0.905, 0.4525, 0.726]], "relaxed_in": "r²SCAN", "starting_structure": "a measured one from the Crystallography Open Database"}, "values": {"net_doping_per_cm3": [1e+18, 1e+19, 1e+20, 1e+21], "seebeck_coefficient_microvolt_per_K": {"300 K": [641, 443, 250, 88], "600 K": [720, 522, 325, 135], "900 K": [753, 554, 356, 158]}, "seebeck_coefficient_with_scattering_by_density_of_states_microvolt_per_K": {"300 K": [586, 388, 195, 57], "600 K": [678, 480, 284, 109], "900 K": [724, 526, 328, 138]}, "seebeck_coefficient_by_axis_microvolt_per_K": {"best conducting": {"300 K": [638, 440, 246, 83], "600 K": [712, 513, 316, 123], "900 K": [740, 542, 343, 143]}, "second": {"300 K": [625, 427, 234, 86], "600 K": [725, 526, 330, 153], "900 K": [770, 572, 374, 182]}, "third": {"300 K": [695, 497, 301, 114], "600 K": [755, 557, 358, 158], "900 K": [778, 580, 381, 180]}}, "conductivity_over_relaxation_time_1e18_per_ohm_m_s": {"300 K": [0.022, 0.22, 2.1, 16], "600 K": [0.016, 0.16, 1.6, 13], "900 K": [0.013, 0.13, 1.3, 11]}, "conductivity_over_relaxation_time_by_axis_1e18_per_ohm_m_s": {"best conducting": {"300 K": [0.045, 0.45, 4.3, 32], "600 K": [0.032, 0.32, 3.1, 25], "900 K": [0.024, 0.24, 2.3, 20]}, "second": {"300 K": [0.014, 0.14, 1.3, 8.4], "600 K": [0.0095, 0.095, 0.93, 7.9], "900 K": [0.008, 0.08, 0.79, 7.2]}, "third": {"300 K": [0.0065, 0.066, 0.67, 7.3], "600 K": [0.007, 0.07, 0.7, 6.8], "900 K": [0.0063, 0.063, 0.63, 5.9]}}, "fermi_level_below_the_valence_band_top_eV": {"300 K": [-0.13, -0.07, -0.01, 0.09], "600 K": [-0.32, -0.2, -0.08, 0.06], "900 K": [-0.53, -0.36, -0.17, 0.03]}, "conductivity_mass_in_electron_masses": {"300 K": [1.3, 1.3, 1.3, 1.8], "600 K": [1.7, 1.8, 1.8, 2.1], "900 K": [2.2, 2.2, 2.2, 2.6]}, "seebeck_mass_in_electron_masses": {"300 K": [3.1, 3.1, 3.1, 3.1], "600 K": [2.9, 2.9, 2.9, 2.6], "900 K": [2.5, 2.5, 2.5, 2.2]}, "highest_power_factor_over_relaxation_time_1e10_W_per_m_K2_s": {"300 K": 16, "600 K": 27, "900 K": 29}, "doping_at_that_power_factor_per_cm3": {"300 K": 3e+20, "600 K": 6e+20, "900 K": 7e+20}, "seebeck_coefficient_at_that_power_factor_microvolt_per_K": {"300 K": 159, "600 K": 181, "900 K": 191}, "gap_of_these_bands_eV": 2.34}, "ground_state": {"method": "r²SCAN", "program": "dft", "energy_above_hull_meV_per_atom": 0, "magnetic_order": "none"}, "notes_on_the_results": {"notes": ["The bands have a gap of 2.34 eV, against a gap of 2.38 eV without spin–orbit coupling.", "Within 0.3 eV of their top, the valence bands have maxima at a point near k = (0.17, 0.33, −0.22) (2 valleys), at the zone-boundary point k = (0.5, 0, −1) (one valley, 0.05 eV lower) and at the zone-boundary point k = (0.5, 0, −0.5) (one valley, in one spin–orbit branch, 0.12 eV lower). Here k is in the reciprocal axes of the conventional cell. Valleys with a barrier of under 15 meV between them count as one. Where the coupling parts the spins, a valley that is named for a point may lie beside it. Where two bands cross, the interpolation can make the crossing look like a valley.", "The sums count the calculated bands' states within 1.2 eV of the band edges, with BoltzTraP2's limit on the Fermi function's argument (fd._FD_XMAX) set to 60. For the second set, our script finds the mean squared velocity at each energy in bins of 0.005 meV, on up to eight randomly shifted k-meshes.", "BoltzTraP2 interpolated the bands from 1,967 k-points that symmetry leaves distinct, and misses further points near the edges by about 1 meV. The crystal's lattice planes lie up to 9.9 Å apart, so each k-point near a band edge was put on a line of 16 across the zone, at right angles to those planes. As a check, the sums were repeated with lines of half as many, and with a Fourier series that is smoother from one line to the next, each time with other random shifts. That changes the given tables of Seebeck coefficients and conductivities by 1% or less, with a coefficient's size taken as at least 86 μV/K and at most 500.", "The remaining notes are on the crystal's structure and ground state.", "Its volume ends 8% larger than in the measured structure from which it began, which is beyond the usual error."]}, "run_times": {"this_property": ["r²SCAN+SOC single point with band energies, 11 runs (20 atoms, 24 k-points): from 56 s (bands at 28 k-points) to 10 min (bands at 222 k-points) on 16 vCPUs, summing to 61 min.", "BoltzTraP2, band interpolation and Boltzmann transport, 3 runs (20 atoms, 36 bands): from 26 s (986 irreducible k-points) to 50 s (1,967 irreducible k-points) on 4 vCPUs (AMD EPYC), summing to 2.0 min.", "BoltzTraP2, band interpolation and search for valleys (20 atoms, 36 bands, 419 irreducible k-points): 3 s on 4 vCPUs (Intel Xeon).", "Together these used 17 vCPU-hours."]}}